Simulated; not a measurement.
{"fragment": "SiH3SiH2SiH2", "formula": "Si3H7", "covered_by": "(Cp)*, 6 in the cell, or 3.6 a nm²", "abbreviations": {"Cp": "cyclopentadienyl, C5H5"}, "face": "tetragonal MoSi₂(112)", "about": "Part of a network of reactions for the thermal atomic layer deposition of MoSi2 on itself. The slab was cut from the crystal at rev-vdW-DF2's lattice (a = 3.215, c = 7.867 Å), and is 8.3 Å thick, with its lowest 57% of atoms held and Si outermost. In rev-vdW-DF2 it had the lowest surface energy of 19 endings of 9 low-index faces that aren't polar, each in its smallest cell, at chemical potentials midway between those of the film's equilibria with its two neighbouring solids. In rev-vdW-DF2's tests of this slab with Cl, CO and an adatom, a finer k-mesh than the energies' moved an energy of adsorption by up to 0.02 eV (1.8%), a wider cell (where the site was the same) by 0.03 eV (2.3%), and more held layers by 0.09 eV (7.4%), where the percentages are of those energies' mean size. Its outer atoms shift off their symmetric places, in patterns that lie within 0.02 eV a cell of one another. The film is taken to be this form of the crystal, though it may grow in another, or be amorphous.", "method": "Plane-wave PAW DFT in our DFT code. rev-vdW-DF2 made the structures and vibrations, from starts that learned potentials proposed, and r²SCAN+rVV10, optB88-vdW and RPBE are single points on those structures. optB88-vdW is close kin to rev-vdW-DF2, so their agreement shows little. RPBE has no dispersion, so it binds large fragments too weakly, to the slab and to each other. A star marks what is adsorbed. Energies are electronic, with no zero-point energy unless they say so. PET-MAD ran with D3 dispersion. The slab is Mo32Si80, with its lowest 64 atoms held, in a cell of 1.65 nm² by 27.5 Å, with a dipole correction. Its k-mesh is 2×2 shifted for structures and 2×2 shifted for energies, which are extrapolated from a Gaussian smearing of 0.2 eV. Each energy had a search for lower electronic states. rev-vdW-DF2's also tested for a magnet, and the other methods have spin only where it found one. In a bond or a structure the slab's atoms are marked (s) and the layer's (l), and z is from the slab's highest atom under the layer alone. Atoms count as bonded within 1.22 times the sum of their covalent radii plus 0.1 Å, and hollows of different stacking aren't told apart. Wavenumbers are with the slab held still, so by the reduced mass the stretch of a bond to one of its atoms is too low, by up to about half where that atom is much the lighter. The layer is held still too, so the stretch of a heavy atom's bond to one of its light atoms can be several times too low. The layer's copies are spectators, and whatever the equation names is added to them. Every structure has that same count, which stay whole on the slab but are arranged anew, and its energy is taken against the layer alone, as its own search arranged it, which needn't be the lowest way. What is added can squeeze the spectators into the rest of a small cell, which can cost more than on a wide face at this coverage. Only a metal atom that is added, bare or in a complex, may bond to spectators, and not if one of its ligands is their like. Any other bond to one counts as another species, and so as another step. Whether such a layer would form, or last at a process's temperature, isn't tested here.", "the_layer_alone_in_rev-vdW-DF2": {"copies_by_their_bonds": {"C to 1 Si": 6}}, "known_errors": ["Against 9 binding energies of H, O and small molecules on Ru, Rh and Ir, derived from measurements, the mean absolute error was 0.33 eV (29% of the mean size) in rev-vdW-DF2, 0.49 (43%) in r²SCAN+rVV10, 0.33 (29%) in optB88-vdW and 0.29 (25%) in RPBE. In rev-vdW-DF2, all of them were too strong. RPBE's error is mostly that of NH₃ and two alkanes, which it binds too weakly or not at all. In rev-vdW-DF2, 7 differences between them of over 0.2 eV (0.61 on average) were 25% off, and 100% had the right sign. So rev-vdW-DF2 missed our pass mark (0.2 eV and 25%, with differences under 50% off and 85% right in sign). Trends between faces are barely tested. No measured case had a halogen, a precursor or a large ligand, or was on Mo or a compound.", "That check is of clean faces. Among spectators only two values were checked, water's binding among O on Ru and CO's barrier to burning among O on Rh (with 0.44 of a layer, against the measured 0.5), and the mean absolute error was 0.18 eV (20% of the mean size) in rev-vdW-DF2, 0.33 (37%) in r²SCAN+rVV10, 0.18 (21%) in optB88-vdW and 0.27 (30%) in RPBE. These are too few for a pass.", "A lower arrangement may exist. A fragment that is no step's reactant has seldom had such a start.", "Of 161 random states and tops on covered faces, a search twice as long from another seed found one lower by over 0.1 eV for 29 (18%), by 1.12 eV at most, and only a higher one for 25. It found one for 1 of the 2 that had none.", "In 14 random cases with no spin in the narrower cells, VASP's r²SCAN+rVV10 gave the saddles' heights over their two ends within 0.008 eV of this program's on average (1.0% of their mean size), and 0.04 eV at worst."], "search": "The learned potential PET-MAD relaxed 72 starts, and then 48 changes to the lowest. Some were set aside, as it bonded to a spectator (21 starts); two spectators came within bonding distance (3 starts); one of the slab's atoms left its site (2 starts); it broke up (1 start); a spectator rose out of contact with the slab (1 start). Another learned potential relaxed the lowest again. DFT relaxed 3 of the proposed structures.", "reaction": "3 SiH4(g) → SiH3SiH2SiH2* + 2.5 H2(g)", "its_energy_eV": {"covered": {"rev-vdW-DF2": -0.07, "r²SCAN+rVV10": -0.07, "optB88-vdW": -0.17, "RPBE": 1.24, "range": "1.41 eV, 364% of their mean size (0.10 eV without RPBE)", "signs": "differ, but only by RPBE's"}, "clean": {"rev-vdW-DF2": -1.02, "r²SCAN+rVV10": -1.05, "optB88-vdW": -1.06, "RPBE": -0.19}}, "rise_from_the_clean_face_eV": {"rev-vdW-DF2": 0.95, "r²SCAN+rVV10": 0.98, "optB88-vdW": 0.89, "RPBE": 1.43, "range": "0.54 eV, 51% of their mean size (0.09 eV without RPBE)", "signs": "agree"}, "in_rev-vdW-DF2": {"bonded": "Si to 1 Si", "bonded_on_the_clean_face": "Si to 1 Si", "bonds_to_the_slab_Å": {"Si1–Si(s)": [2.4]}, "own_bonds_Å": {"Si1–H2": 1.5, "Si1–H3": 1.5, "Si1–Si4": 2.38, "Si4–H5": 1.5, "Si4–H6": 1.5, "Si4–Si7": 2.35, "Si7–H8": 1.5, "Si7–H9": 1.49, "Si7–H10": 1.49}, "bader_charge_e": -0.01, "bader_charges_e": {"Si1": 1.27, "Si4": 1.29, "Si7": 1.91}, "work_function_eV": {"the_layer_alone": 4.54, "with_it": 4.62}, "wavenumbers_cm-1": "45 61 82 93 117 135 172 240 338 388 410 435 480 494 638 642 685 731 843 875 898 916 921 2096 2108 2133 2138 2147 2152 2160", "to_the_nearest_spectators_Å": ["H3–H(l) 1.98", "H9–H(l) 2.47", "Si4–H(l) 2.78"], "structure_Å": "Si1 0.00 0.00 2.08; H2 -0.03 -1.50 2.21; H3 -1.40 0.37 1.70; Si4 0.30 0.76 4.32; H5 1.55 1.57 4.52; H6 -0.86 1.61 4.73; Si7 0.37 -1.13 5.70; H8 -0.80 -2.01 5.41; H9 1.62 -1.92 5.46; H10 0.32 -0.76 7.15; Si(s) 1.07 0.41 -0.03; H(l) -2.17 2.18 1.97; H(l) 2.10 -3.89 4.05; H(l) 2.63 -0.02 3.01"}, "notes": ["Some of the clean face's values are from a cell of another width."], "run_times": ["a search for a fragment's layers with the learned potential PET-MAD (212 atoms): 7,600 s on 16 vCPUs (AMD EPYC).", "anneals by molecular dynamics, and relaxations with a learned potential, and not DFT (172 atoms): 122 s on one shared H100.", "relaxations with a learned potential, and not DFT, 2 runs (172 to 182 atoms): 2 to 3 s each on one shared H100.", "rev-vdW-DF2 relaxation of a slab in our DFT code, 8 runs (172 to 182 atoms): 415 to 617 s each on 16 vCPUs (AMD EPYC, Intel Xeon).", "rev-vdW-DF2 single point on a slab in our DFT code, with a search for lower electronic states, 3 runs (172 to 182 atoms): 104 to 389 s each on 16 vCPUs (AMD EPYC, Intel Xeon).", "a search for a fragment's poses with the learned potential PET-MAD (122 atoms): 567 s on 16 vCPUs (AMD EPYC).", "a search for a fragment's poses among spectators with the learned potential PET-MAD (182 atoms): 2,072 s on 16 vCPUs (AMD EPYC).", "r²SCAN+rVV10 single point on a slab in our DFT code, with a search for lower electronic states, 2 runs (172 to 182 atoms): 140 to 201 s each on 16 vCPUs (AMD EPYC).", "optB88-vdW single point on a slab in our DFT code, with a search for lower electronic states, 2 runs (172 to 182 atoms): 65 to 90 s each on 16 vCPUs (AMD EPYC, Intel Xeon).", "RPBE single point on a slab in our DFT code, with a search for lower electronic states, 2 runs (172 to 182 atoms): 59 to 83 s each on 16 vCPUs (AMD EPYC, Intel Xeon).", "rev-vdW-DF2 force constants of an adsorbate by finite differences in our DFT code, 2 runs (182 atoms): 938 to 1,126 s each on 16 vCPUs (Intel Xeon)."]}